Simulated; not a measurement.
{"formula": "Hf2NbFe", "space_group": "P4/mmm", "property": "relaxed structure and formation energy", "method": {"name": "r²SCAN", "program": "dft", "known_error": "On magnetic metals in our tests, it missed measured formation enthalpies by 0.08 eV per atom and volumes by 2% on average. Its competing phases and elements may have used any of our builds. Put on one zero, their energies agreed within 0.13 meV per atom in nine of ten, but about one magnetic run in fifty ended in another state."}, "notes": ["A learned potential took the relaxation's first steps, and DFT finished it. No distortion of lower symmetry was looked for, except any that an order of spins or orbitals brings, so the crystal may be unstable against one.", "The values with spin–orbit coupling rest on a further run, with no atom moved and the spins started along c. All the others leave it out.", "The hull is built from a list of measured and predicted phases of these elements, in the same method. Most of those were relaxed by a learned potential and then loosely by DFT, which in a few left the potential's cell as it was.", "In our tests the cohesive energies of 22 transition metals missed by 0.4 eV per atom on average, and a compound carries its elements' errors in proportion.", "The states at the Fermi level are averaged over about 0.1 eV.", "The formation energy is relative to hcp Hf, bcc Nb and ferromagnetic bcc Fe.", "Our list of phases has no other structure of this formula, so none was compared.", "r²SCAN puts the magnetic metals Cr, Fe and Co too low in energy beside many of their compounds, so one that has been made can seem unstable, most of all where that element is among its competing phases. In our tests, the formation energies of CoSb, Co₂P, Zr₂Co, HfCo₂, FeGe, FeSi and Cr₃Si lay about 0.1 to 0.2 eV per atom above measured ones, but those of Pt's alloys with Cr or Fe (CrPt₃, FePt, FePt₃ and Fe₃Pt) lay about as far below.", "r²SCAN can give a metal moments that are too large, or that the real one lacks, and can choose the wrong order."], "structure": {"cell": {"a": 3.166, "c": 7.132}, "sites": [["Hf", "2g", 0, 0, 0.284], ["Nb", "1c", 0.5, 0.5, 0], ["Fe", "1d", 0.5, 0.5, 0.5]], "relaxed_in": "r²SCAN", "before_relaxation": {"source": "a calculated one from the Alexandria database", "space_group": "P4/mmm", "cell": {"a": 3.156, "c": 7.158}, "sites": [["Hf", "2g", 0, 0, 0.2825], ["Nb", "1c", 0.5, 0.5, 0], ["Fe", "1d", 0.5, 0.5, 0.5]]}}, "values": {"formation_energy_eV_per_atom": 0.002, "energy_above_hull_meV_per_atom": 98, "cohesive_energy_eV_per_atom": 5.95, "band_gap_eV": 0.0, "states_at_fermi_level_per_eV_per_atom": 0.73, "unenhanced_sommerfeld_coefficient_mJ_per_K2_per_mol_of_atoms": 1.72, "density_g_per_cm3": 11.75, "volume_Å3_per_atom": 17.87, "magnetic_order": "ferromagnetic", "kind_of_order_is_decided_in_this_method": true, "net_moment_μB_per_formula_unit": 0.52, "formation_energy_with_spin_orbit_eV_per_atom": -0.007, "band_gap_with_spin_orbit_eV": 0.0, "states_at_fermi_level_with_spin_orbit_per_eV_per_atom": 0.72, "dimensions_of_bonding": 3, "is_polar": false, "nearest_neighbours_Å": {"Hf–Fe": 2.72, "Hf–Nb": 3.02}, "neighbours": {"Hf": "4 Fe at 2.72 Å, 4 Nb at 3.02 Å and 5 Hf (1 at 3.08 and 4 at 3.17 Å)", "Nb": "8 Hf at 3.02 Å and 4 Nb at 3.17 Å", "Fe": "8 Hf at 2.72 Å and 4 Fe at 3.17 Å"}, "shortest_distances_of_other_pairs_Å": {"Nb–Fe": 3.57}, "lowest_mixture_of_other_formulas": [{"formula": "HfFe2", "space_group": "Fd-3m", "share_of_atoms": 0.375, "formation_energy_eV_per_atom": -0.256, "structure_is_from": "the Materials Project"}, {"formula": "Hf", "share_of_atoms": 0.375}, {"formula": "Nb", "share_of_atoms": 0.25}], "energy_above_that_mixture_meV_per_atom": 98}, "run_times": {"relaxation_and_ground_state": ["The learned potential PET-OMat, first guess at the structure, which DFT may not use (4 atoms): 12 s on 4 vCPUs (AMD EPYC).", "r²SCAN single point, 13 runs: from 6 s (4 atoms, 576 k-points, light settings) to 45 s (16 atoms, 144 k-points, spin-polarised, light settings) on 4 vCPUs (AMD EPYC), summing to 4.6 min.", "r²SCAN single point, 4 runs (spin-polarised): from 23 s (16 atoms, 144 k-points, light settings) to 64 s (16 atoms, 900 k-points) on 16 vCPUs (AMD EPYC), summing to 2.9 min.", "r²SCAN relaxation (4 atoms, 576 k-points, spin-polarised, 5 steps): 22 s on 4 vCPUs (AMD EPYC).", "r²SCAN relaxation, 5 runs (spin-polarised): from 22 s (4 atoms, 2,904 k-points, 5 steps) to 61 s (16 atoms, 320 k-points, 4 steps) on 16 vCPUs (AMD EPYC), summing to 3.4 min.", "r²SCAN single point with band energies (4 atoms, 3,600 k-points, bands at 288 k-points, spin-polarised): 16 s on 16 vCPUs (AMD EPYC).", "r²SCAN single point with density of states (4 atoms, 2,000 k-points, spin-polarised): 27 s on 4 vCPUs (AMD EPYC).", "r²SCAN+SOC single point with density of states (4 atoms, 2,000 k-points): 39 s on 16 vCPUs (AMD EPYC).", "Together these used 2.3 vCPU-hours."]}}